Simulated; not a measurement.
{"formula": "AgScSnS4", "space_group": "Imma", "property": "refractive index and optical absorption", "method": {"name": "r²SCAN by independent particles, moved to HSE06's gap, without excitons, local fields, phonons or spin–orbit coupling", "program": "dft", "known_error": "In our tests on 54 crystals with direct gaps over 1.2 eV, it missed the refractive index measured below the gap by 3% on average, while Abbe numbers were about a quarter too high, and absorption near the edge was often only half the measured."}, "notes": ["The onsets share the error of HSE06's gap. In our tests on 80 compounds of Cu or Ag, HSE06 missed the measured gap by 0.35 eV on average, and was usually too narrow.", "The remaining notes are on the crystal's structure and ground state.", "r²SCAN puts Cu's and Ag's filled d levels too high, so such a compound's gap is typically 0.6 to 1.1 eV too narrow, and can close."], "caution": "Some of these results are doubtful; see the notes after them.", "values": {"refractive_index_at_long_wavelengths": 2.76, "electronic_permittivity": 7.62, "refractive_index_at_589_nm": 2.95, "refractive_index_at_589_nm_by_polarisation": {"along a": 2.89, "along b": 2.95, "along c": 3.01}, "birefringence_at_long_wavelengths": 0.085, "birefringence_at_589_nm": 0.122, "abbe_number": null, "onset_of_direct_absorption_at_1_per_μm_eV": 1.03, "onset_above_band_gap_eV": 0.12, "onset_of_direct_absorption_at_10_per_μm_eV": 2.63, "direct_absorption_at_589_nm_per_μm": 4.4, "efficiency_of_an_ideal_solar_cell_0.5_μm_thick_by_direct_absorption_percent": 26.3}, "structure": {"cell": {"a": 7.577, "b": 7.634, "c": 10.777}, "sites": [["Ag", "4e", 0, 0.25, 0.6343], ["Sc", "4c", 0.25, 0.25, 0.25], ["Sn", "4a", 0, 0, 0], ["S", "8h", 0, 0.0203, 0.2373], ["S", "8i", 0.2323, 0.25, 0.0065]], "relaxed_in": "r²SCAN", "starting_structure": "a calculated one from the Alexandria database"}, "ground_state": {"method": "r²SCAN", "program": "dft", "energy_above_hull_meV_per_atom": 0, "magnetic_order": "none"}, "notes_on_the_results": {"notes": ["Every transition is moved up by 0.55 eV, which makes the least direct gap 0.92 eV, as in HSE06. That is also its band gap, to within 0.02 eV.", "The transition across r²SCAN's least direct gap, at Γ, is weak: its Kane energy 2|p|²/m is 0.05 eV, as a mean over polarisations (0.00 along a, 0.16 along b and 0.00 along c). The first transition at that point whose mean Kane energy is 1 eV or more lies 0.10 eV higher.", "Some polarisation reaches 1 per μm at 1.00 eV, and at 1.47 eV all of them do, a spread of 0.47 eV. By axis, it is first reached at 1.00 eV along a, 1.47 eV along b and 1.05 eV along c.", "Up to 8 eV, the mean ε₂, smoothed, has peaks of 6.5 at 3.9 eV and 10 at 6.5 eV.", "Light of 589 nm lies above the direct gap, so the index there is the real part of a complex one, which we haven't tested and which can change fast with the wavelength. The mean index rises by 0.1266 from 656 to 486 nm, for an Abbe number of 15.4, which doesn't count, since the crystal absorbs at or near those wavelengths.", "Sunlight (AM1.5G) offers 52.1 mA/cm² above the band gap of 0.91 eV, of which a film 500 nm thick on a mirror, with no reflection at its front, absorbs 46.0. With only the radiative loss of a perfect absorber with that gap, a film's efficiency would be 26.3%. That is as uncertain as the absorption near the edge.", "The shift exceeds the gap that it corrects, so the strength of the absorption near the edge is uncertain."]}, "run_times": {"this_property": ["HSE06 single point with band energies (14 atoms, 48 k-points, bands at 2 k-points): 37 s on 16 vCPUs (AMD EPYC).", "HSE06 single point (14 atoms, 48 k-points): 69 s on 16 vCPUs (AMD EPYC).", "r²SCAN single point with independent-particle optics, 2 runs (14 atoms, 5×5×5 k-mesh): 27 s (1 k-point for the optics, 28 empty bands) and 12 min (69 empty bands) on 4 vCPUs (AMD EPYC).", "Together these used 77 vCPU-minutes."]}}